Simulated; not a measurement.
{"formula": "Zr4FeCoAs2", "space_group": "Pm", "property": "Bader charges", "method": {"name": "r²SCAN, with Bader's analysis of the density", "program": "our DFT code", "known_error": "In our tests on over 100 crystals, our DFT code's and VASP's mean charges of an element differed by 0.01 e in the median, and by about 0.3 e at most, in perchlorates, where our DFT code's match a calculation with all the electrons."}, "notes": ["Sites are numbered by element in the order of the structure's list, and are given only where an element's atoms differ by 0.05 e or more.", "A Bader charge is not an oxidation state: in a salt it's usually smaller, and in an alloy it also counts how the atoms share the space.", "Our own script averages the atoms' charges, and gives any maximum of the density on a bond between two like atoms of a non-metal or metalloid to those atoms.", "Electrons between the atoms, as in an electride, count as an atom's unless the density has a maximum there.", "The remaining notes are on the crystal's structure and ground state.", "r²SCAN puts the magnetic metals Cr, Fe and Co too low in energy beside many of their compounds, so one that has been made can seem unstable, most of all where that element is among its competing phases.", "r²SCAN can give a metal moments that are too large, or that the real one lacks, and can choose the wrong order."], "structure": {"cell": {"a": 5.388, "b": 3.688, "c": 7.643, "beta": 109.68}, "sites": [["Zr", "1a", 0, 0, 0], ["Zr", "1a", 0.4587, 0, 0.4663], ["Zr", "1b", 0.064, 0.5, 0.6347], ["Zr", "1b", 0.5361, 0.5, 0.1211], ["Fe", "1a", 0.3892, 0, 0.8431], ["Co", "1b", 0.1367, 0.5, 0.2646], ["As", "1a", 0.8977, 0, 0.3437], ["As", "1b", 0.6354, 0.5, 0.7647]], "relaxed_in": "r²SCAN", "starting_structure": "a calculated one from the Open Quantum Materials Database"}, "values": {"mean_charges_e": {"Zr": 1.44, "Fe": -1.2, "Co": -1.44, "As": -1.55}, "charges_of_unlike_sites_e": {"Zr1": 1.46, "Zr2": 1.46, "Zr3": 1.41, "Zr4": 1.42}, "mean_basin_volumes_Å3": {"Zr": 15.1, "Fe": 18.9, "Co": 18.5, "As": 22.6}}, "ground_state": {"method": "r²SCAN", "program": "our DFT code", "energy_above_hull_meV_per_atom": 99, "magnetic_order": "antiferromagnetic"}, "run_times": {"this_property": ["Our DFT code, r²SCAN single point with Bader charges (16 atoms, 384 k-points, spin-polarised): 3.1 min on 16 vCPUs (AMD EPYC)."]}}